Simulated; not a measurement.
{"formula": "Ag2ZnSnTeS3", "space_group": "Cm", "property": "refractive index and optical absorption", "method": {"name": "r²SCAN+rVV10 by independent particles, moved to HSE06's gap, without excitons, local fields, phonons or spin–orbit coupling", "program": "dft", "known_error": "In our tests on 54 crystals with direct gaps over 1.2 eV, it missed the refractive index measured below the gap by 3% on average, while Abbe numbers were about a quarter too high, and absorption near the edge was often only half the measured."}, "notes": ["The onsets share the error of HSE06's gap. In our tests on 80 compounds of Cu or Ag, HSE06 missed the measured gap by 0.35 eV on average, and was usually too narrow.", "The remaining notes are on the crystal's structure and ground state.", "The ground state's two gaps alone don't show whether spin–orbit coupling has inverted the bands.", "r²SCAN+rVV10 puts Cu's and Ag's filled d levels too high, so such a compound's gap is typically 0.6 to 1.1 eV too narrow, and can close."], "caution": "Some of these results are doubtful; see the notes after them.", "values": {"refractive_index_at_long_wavelengths": 2.73, "electronic_permittivity": 7.44, "refractive_index_at_589_nm": 2.85, "refractive_index_at_589_nm_by_polarisation": {"along b": 2.45, "at 17° from a": 2.92, "at 50° from c": 3.14}, "birefringence_at_long_wavelengths": 0.12, "birefringence_at_589_nm": 0.691, "abbe_number": null, "onset_of_direct_absorption_at_1_per_μm_eV": 0.98, "onset_above_band_gap_eV": 0.08, "onset_of_direct_absorption_at_10_per_μm_eV": 2.4, "direct_absorption_at_589_nm_per_μm": 7.4, "efficiency_of_an_ideal_solar_cell_0.5_μm_thick_by_direct_absorption_percent": 26.4}, "structure": {"cell": {"a": 8.11, "b": 7.781, "c": 7.404, "beta": 123.28}, "sites": [["Ag", "4b", 0, 0.2048, 0], ["Zn", "2a", 0.4929, 0, 0.458], ["Sn", "2a", 0.9841, 0, 0.4739], ["Te", "2a", 0.3864, 0, 0.7382], ["S", "2a", 0.8362, 0, 0.6823], ["S", "4b", 0.372, 0.2468, 0.2395]], "relaxed_in": "r²SCAN+rVV10", "starting_structure": "a calculated one from the Open Quantum Materials Database"}, "ground_state": {"method": "r²SCAN+rVV10", "program": "dft", "energy_above_hull_meV_per_atom": 80, "magnetic_order": "none"}, "notes_on_the_results": {"notes": ["Every transition is moved up by 0.58 eV, which makes the least direct gap 0.91 eV, as in HSE06. That is also its band gap.", "The transition across r²SCAN+rVV10's least direct gap, at Γ, is weak: its Kane energy 2|p|²/m is 0.94 eV, as a mean over polarisations. The first transition at that point whose mean Kane energy is 1 eV or more lies 0.37 eV higher.", "Some polarisation reaches 1 per μm at 0.91 eV, and at 1.49 eV all of them do, a spread of 0.57 eV. The first polarisation lies along b and the last nearly perpendicular to the ab plane, 90° apart.", "Up to 8 eV, the mean ε₂, smoothed, has a peak of 8.5 at 7.0 eV.", "Light of 589 nm lies above the direct gap, so the index there is the real part of a complex one, which we haven't tested and which can change fast with the wavelength. The mean index doesn't rise from 656 nm to 486, where it is 2.92 and 2.88, so it has no Abbe number.", "Sunlight (AM1.5G) offers 52.1 mA/cm² above the band gap of 0.91 eV, of which a film 500 nm thick on a mirror, with no reflection at its front, absorbs 46.5. With only the radiative loss of a perfect absorber with that gap, a film's efficiency would be 26.4%. That is as uncertain as the absorption near the edge.", "The shift exceeds the gap that it corrects, so the strength of the absorption near the edge is uncertain. If p, d or f levels of Te form a band edge, spin–orbit coupling mixes them, which can brighten a weak or forbidden transition, though not one that parity forbids, and can shrink the spread between polarisations."]}, "run_times": {"this_property": ["HSE06 single point with band energies (8 atoms, 75 k-points, bands at 3 k-points): 36 s on 16 vCPUs (AMD EPYC).", "HSE06 single point (8 atoms, 75 k-points): 59 s on 16 vCPUs (AMD EPYC).", "r²SCAN+rVV10 single point with independent-particle optics, 2 runs (8 atoms, 180 k-points): 43 s (1 k-point for the optics, 11 empty bands) and 15 min (37 empty bands) on 4 vCPUs (AMD EPYC).", "Together these used 89 vCPU-minutes."]}}